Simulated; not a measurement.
{"formula": "Zr2Rh3Au", "space_group": "P-3m1", "property": "Mössbauer parameters", "of": {"nucleus": "197Au"}, "method": {"name": "r²SCAN", "program": "dft", "known_error": "Those of linear gold(I) were 11 to 38% too small, and those of square-planar gold(III) up to 1.9 mm/s off, most of all where the measured one is near zero."}, "notes": ["Spin–orbit coupling is left out, which can move the gradients at and beside Au. In our tests it moved some heavy elements' by next to nothing, and Bi's in Bi₂Se₃ by over half.", "The line was fitted to shifts from −1.47 to +2.45 mm/s, so one outside that range may be further off."], "values": {"sites": {"Au": {"isomer_shift_mm_per_s": null, "quadrupole_splitting_mm_per_s": -0.65, "Vzz_1e21_V_per_m2": -6.1, "asymmetry": 0, "Vzz_axis": "along c (towards a neighbouring Rh)"}}}, "structure": {"cell": {"a": 4.553, "c": 5.55}, "sites": [["Zr", "2d", "1/3", "2/3", 0.2044], ["Rh", "1a", 0, 0, 0], ["Rh", "2d", "1/3", "2/3", 0.7145], ["Au", "1b", 0, 0, 0.5]], "relaxed_in": "r²SCAN", "starting_structure": "a guess, made by putting other elements into another crystal's structure, and relaxing or resizing it with learned potentials"}, "ground_state": {"method": "r²SCAN", "program": "dft", "energy_above_hull_meV_per_atom": 0, "magnetic_order": "none"}, "notes_on_the_results": {"notes": ["The parameters are for atoms at rest. Velocities are for the γ ray of 77.3 keV. The splitting has the sign of eQVzz, for the ground level's tabulated quadrupole moment Q of +547 mb (Stone, IAEA, INDC(NDS)-0833, 2021).", "At Au the isomer shift comes out as +3.02 mm/s.", "By Löwdin's projections in the DFT code, Au's d orbitals hold 9.60 electrons, and dxy + dx²−y² − (dxz + dyz)/2 − dz² is 0.00, with z along the axis of Vzz. These counts move charge from anions to cations, so they compare only between sites with like neighbours, and to about 0.03 electron. A positive imbalance makes Vzz more positive, but uneven p orbitals, which aren't counted, often outweigh it.", "The isomer shift is against a source in Pt, from the density at the nucleus by a straight line that is fitted to the measured shifts of 12 sites. It misses those by nearly a fifth of their range, so the shift isn't given as a value."]}, "run_times": {"this_property": ["r²SCAN single point with electric field gradients (6 atoms, 3,888 k-points): 55 s on 4 vCPUs (Intel Xeon).", "r²SCAN single point with electric field gradients on a coarser k-mesh as a check (6 atoms, 2,304 k-points): 28 s on 4 vCPUs (Intel Xeon).", "r²SCAN single point (6 atoms, 972 k-points): 18 s on 4 vCPUs (AMD EPYC).", "Together these used 6.7 vCPU-minutes."]}}